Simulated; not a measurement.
{"formula": "Re2P5", "space_group": "P-1", "property": "electric field gradients and quadrupole couplings", "method": {"name": "r²SCAN", "program": "dft", "known_error": "In our tests on 74 crystals, 83 quadrupole couplings of various elements lay typically 10% from the measured ones, and within 25% four times in five, though small ones can be far off."}, "notes": ["The gradients are for atoms at rest. Vzz is the tensor's principal value of largest size. A coupling is the size of eQVzz/h, for the isotope's tabulated quadrupole moment Q (Stone, IAEA, INDC(NDS)-0833, 2021). A site's number counts its element's sites in the structure's order. The gradients are calculated with harder PAW data than usual, which can change the gradients at elements other than Re by about a tenth.", "Spin–orbit coupling is left out, which can move the gradients at and beside Re. In our tests it moved some heavy elements' by next to nothing, and Bi's in Bi₂Se₃ by over half."], "caution": "Some of these results are doubtful; see the notes after them.", "values": {"sites": {"Re1": {"Vzz_1e21_V_per_m2": -20.1, "asymmetry": 0.19, "Vzz_axis": "at 46° to its shortest bond (to P)", "isotope": "187Re", "quadrupole_coupling_size_MHz": 945, "highest_NQR_line_MHz": 282}, "Re2": {"Vzz_1e21_V_per_m2": 16.9, "asymmetry": 0.63, "Vzz_axis": "towards a neighbouring P", "isotope": "187Re", "quadrupole_coupling_size_MHz": 795, "highest_NQR_line_MHz": 223}, "Re3": {"Vzz_1e21_V_per_m2": 28.7, "asymmetry": 0.66, "Vzz_axis": "at 90° to its shortest bond (to P)", "isotope": "187Re", "quadrupole_coupling_size_MHz": 1345, "highest_NQR_line_MHz": 377}, "Re4": {"Vzz_1e21_V_per_m2": -19.3, "asymmetry": 0.49, "Vzz_axis": "at 56° to its shortest bond (to P)", "isotope": "187Re", "quadrupole_coupling_size_MHz": 904, "highest_NQR_line_MHz": 260}, "P1": {"Vzz_1e21_V_per_m2": -5.83, "asymmetry": 0.09}, "P2": {"Vzz_1e21_V_per_m2": -5.26, "asymmetry": 0.58}, "P3": {"Vzz_1e21_V_per_m2": -5.65, "asymmetry": 0.73}, "P4": {"Vzz_1e21_V_per_m2": -8.43, "asymmetry": 0.66}, "P5": {"Vzz_1e21_V_per_m2": 6.95, "asymmetry": 0.92}, "P6": {"Vzz_1e21_V_per_m2": 8.02, "asymmetry": 0.79}, "P7": {"Vzz_1e21_V_per_m2": -4.37, "asymmetry": 0.82}, "P8": {"Vzz_1e21_V_per_m2": -5.46, "asymmetry": 0.33}, "P9": {"Vzz_1e21_V_per_m2": 4.5, "asymmetry": 0.6}, "P10": {"Vzz_1e21_V_per_m2": 2.1, "asymmetry": 0.37}}}, "structure": {"cell": {"a": 7.35, "b": 8.251, "c": 8.363, "alpha": 69.77, "beta": 67.88, "gamma": 87.07}, "sites": [["Re", "2i", 0.0566, 0.0879, 0.0976], ["Re", "2i", 0.1786, 0.5204, 0.2502], ["Re", "2i", 0.3037, 0.142, 0.7103], ["Re", "2i", 0.4258, 0.5783, 0.8577], ["P", "2i", 0.0228, 0.7823, 0.168], ["P", "2i", 0.108, 0.4158, 0.0479], ["P", "2i", 0.1364, 0.0403, 0.3679], ["P", "2i", 0.1607, 0.584, 0.5208], ["P", "2i", 0.2703, 0.8441, 0.7401], ["P", "2i", 0.281, 0.2532, 0.4034], ["P", "2i", 0.3188, 0.8354, 0.4648], ["P", "2i", 0.3755, 0.4517, 0.636], ["P", "2i", 0.3986, 0.0858, 0.9533], ["P", "2i", 0.4651, 0.6917, 0.056]], "relaxed_in": "r²SCAN", "starting_structure": "a measured one from the Crystallography Open Database"}, "ground_state": {"method": "r²SCAN", "program": "dft", "energy_above_hull_meV_per_atom": 0, "magnetic_order": "none"}, "notes_on_the_results": {"notes": ["By Löwdin's projections, Re1's d orbitals hold 6.18 electrons, and dxy + dx²−y² − (dxz + dyz)/2 − dz² is −0.20, with z along the axis of Vzz; Re3's d orbitals hold 6.22 electrons, and dxy + dx²−y² − (dxz + dyz)/2 − dz² is +0.32, with z along the axis of Vzz; Re4's d orbitals hold 6.17 electrons, and dxy + dx²−y² − (dxz + dyz)/2 − dz² is −0.18, with z along the axis of Vzz. These counts move charge from anions to cations, so they compare only between sites with like neighbours, and to about 0.03 electron. A positive imbalance makes Vzz more positive, but uneven p orbitals, which aren't counted, often outweigh it.", "Where the asymmetry is near 1, Vzz's sign and axis say little.", "The remaining notes are on the crystal's structure and ground state.", "At its size, the gap in r²SCAN is typically 20 to 40% too narrow, by our tests, and can be under half the real one."]}, "run_times": {"this_property": ["r²SCAN single point with electric field gradients (28 atoms, 100 k-points, 800 eV cutoff): 80 s on 16 vCPUs (AMD EPYC).", "r²SCAN single point (28 atoms, 100 k-points): 25 s on 16 vCPUs (AMD EPYC).", "Together these used 28 vCPU-minutes."]}}